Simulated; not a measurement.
{"formula": "Pa2CTe2", "space_group": "C2/m", "property": "magnetic ground state among collinear orders", "method": {"name": "r²SCAN", "program": "dft", "known_error": "On compounds of Ce, Yb and the actinides in our tests, it told rightly whether a magnet has a net moment or is an antiferromagnet in 29 of 41, and gave moments to 30 of 43 that have no magnetic order. Its competing phases and elements may have used any of our builds. Put on one zero, their energies agreed within 0.13 meV per atom in nine of ten, but about one magnetic run in fifty ended in another state."}, "notes": ["The moments are spins alone, and a site's is that within a sphere whose radius is about 0.4 of its atom's shortest bond.", "A label such as Pa1 counts that element's sites, in the structure's order.", "The values with spin–orbit coupling rest on a further run, with no atom moved and the spins started along c. All the others leave it out.", "Few compounds of Pa have been made, so a missing competing phase is likelier than usual.", "A partly filled 5f shell has several states in r²SCAN, and a calculation can end in one that is up to 0.1 eV per atom above the lowest, with another gap and another ranking of the magnetic orders. In our tests, r²SCAN's volumes for metals with moments on uranium, plutonium or americium ran from 6% too small to 15% too large.", "DFT can miss strong correlation in the 5f bands of protactinium, so the real states at the Fermi level may be quite different.", "r²SCAN can give a metal moments that are too large, or that the real one lacks, and can choose the wrong order."], "caution": "Some of these results are doubtful; see the notes after them.", "values": {"magnetic_order": "antiferromagnetic", "kind_of_order_is_decided_in_this_method": true, "net_moment_μB_per_formula_unit": 0.0, "site_moments_μB": {"Pa1": [0.77, -0.77], "Pa2": [0.27, -0.27], "Te1": [0.04, -0.04]}, "with_spin_orbit": {"sizes_of_spin_moments_μB": {"Pa": {"from": 0.22, "to": 0.68}}}, "without_it_on_the_same_k_points": {"sizes_of_spin_moments_μB": {"Pa": {"from": 0.27, "to": 0.77}}}, "list_of_orders": [{"order": "the ground state's order (spins opposed in none of the Pa1–Pa1 pairs at 3.56 Å, all of the Pa2–Pa2 pairs at 3.66 Å, none of the Pa1–Pa2 pairs at 3.81 Å, all at 6.12 Å, none at 6.47 Å, all of the Pa1–Pa1 pairs at 6.48 Å, all at 6.79 Å and all of the Pa2–Pa2 pairs at 7.01 Å)", "energy_meV_per_magnetic_atom": -6.0}, {"order": "parallel spins", "energy_meV_per_magnetic_atom": 0}, {"order": "parallel spins with other moments on Pa", "energy_meV_per_magnetic_atom": 7.3}, {"order": "spins opposed in none of the Pa1–Pa1 pairs at 3.56 Å, all of the Pa2–Pa2 pairs at 3.66 Å, all of the Pa1–Pa2 pairs at 3.81 Å, none at 6.12 Å, all at 6.47 Å, all of the Pa1–Pa1 pairs at 6.48 Å, all at 6.79 Å and all of the Pa2–Pa2 pairs at 7.01 Å", "energy_meV_per_magnetic_atom": 10.3}]}, "structure": {"cell": {"a": 13.459, "b": 3.938, "c": 11.54, "beta": 124.44}, "sites": [["Pa", "4i", 0.0277, 0, 0.17], ["Pa", "4i", 0.1775, 0, 0.5663], ["C", "4i", 0.2082, 0, 0.3855], ["Te", "4i", 0.3342, 0, 0.9109], ["Te", "4i", 0.4628, 0, 0.3304]], "relaxed_in": "r²SCAN", "starting_structure": "a calculated one from the Open Quantum Materials Database"}, "ground_state": {"method": "r²SCAN", "program": "dft", "energy_above_hull_meV_per_atom": 0}, "notes_on_the_results": {"notes": ["By their coarse meshes of k-points, the list's energies can be several meV off.", "The moments on protactinium are the spins alone, without the orbital moment, which opposes the spin and is usually as large or larger. The real moments on protactinium, and their order, may be quite different, and in many such metals they vanish.", "Spins are parallel out to 5.31 Å, and opposed in all of the Pa1–Pa1 pairs at 6.48 Å and in all at 6.79 Å. That leaves out the Pa atoms with smaller moments. The spins form alternating (010) layers, 2.0 Å apart. The pairs that Te bridges at over 140° are Pa–Te–Pa at 6.47 Å (166°), all parallel.", "This is the lowest state found from 27 collinear starts. The list's distances and energies, per magnetic atom, are from rougher runs with fewer k-points, on the structure relaxed from parallel spins. With the full k-points, and relaxed only where that promised a gain, this state lies 7.2 meV per magnetic atom below parallel spins. Relaxing this order promised next to no gain, so its structure is the one to which the parallel start relaxed. The list leaves out further states, from +24 up. The atoms that count as magnetic here are half of the Pa.", "Spin–orbit coupling takes the ground state's density of states at the Fermi level from 0.32 to 0.40 per eV per atom."]}}